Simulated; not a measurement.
{"formula": "Li3FeSiO5", "space_group": "Pna2_1", "property": "Bader charges", "method": {"name": "r²SCAN+U (U = 2.5 eV on Fe), with Bader's analysis of the density", "program": "our DFT code", "known_error": "In our tests on over 100 crystals, our DFT code's and VASP's mean charges of an element differed by 0.01 e in the median, and by about 0.3 e at most, in perchlorates, where our DFT code's match a calculation with all the electrons."}, "notes": ["Sites are numbered by element in the order of the structure's list, and are given only where an element's atoms differ by 0.05 e or more.", "A Bader charge is not an oxidation state: in a salt it's usually smaller, and in an alloy it also counts how the atoms share the space.", "Our own script averages the atoms' charges, and gives any maximum of the density on a bond between two like atoms of a non-metal or metalloid to those atoms.", "The remaining notes are on the crystal's structure and ground state.", "In our tests on oxides, the gap in r²SCAN with a U missed measured ones by 0.5 eV on average, and was about as often too wide as too narrow.", "r²SCAN+U can choose the wrong magnetic order, or give one to a crystal that really has none."], "structure": {"cell": {"a": 5.401, "b": 15.581, "c": 4.884}, "sites": [["Li", "4a", 0.1628, 0.0919, 0], ["Li", "4a", 0.1646, 0.5061, 0.0041], ["Li", "4a", 0.1814, 0.6956, 0.002], ["Fe", "4a", 0.1636, 0.3023, 0.0008], ["Si", "4a", 0.1672, 0.9031, 0.005], ["O", "4a", 0.1166, 0.1018, 0.6046], ["O", "4a", 0.1668, 0.703, 0.5966], ["O", "4a", 0.1797, 0.8975, 0.6646], ["O", "4a", 0.1834, 0.4862, 0.6074], ["O", "4a", 0.1839, 0.3139, 0.6102]], "relaxed_in": "r²SCAN+U (U = 2.5 eV on Fe)", "starting_structure": "a calculated one from the Materials Project"}, "values": {"mean_charges_e": {"Li": 0.9, "Fe": 1.82, "Si": 3.3, "O": -1.56}, "charges_of_unlike_sites_e": {"O1": -1.69, "O2": -1.31, "O3": -1.55, "O4": -1.69, "O5": -1.57}, "mean_basin_volumes_Å3": {"Li": 3.1, "Fe": 9.2, "Si": 2.8, "O": 16.3}}, "ground_state": {"method": "r²SCAN+U", "program": "our DFT code", "energy_above_hull_meV_per_atom": 4, "magnetic_order": "antiferromagnetic"}, "run_times": {"this_property": ["Our DFT code, r²SCAN+U single point with Bader charges (80 atoms, 48 k-points, spin-polarised): 3.9 min on 16 vCPUs (Intel Xeon)."]}}